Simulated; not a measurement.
{"formula": "Sr3IrO6", "space_group": "R-3", "property": "barrier to an ion's migration", "of": {"ion": "Sr", "charge": 2, "mechanism": "vacancy", "path": "the easiest"}, "method": {"name": "r²SCAN in a supercell, on paths from nudged elastic bands in the learned potential PET-OMat", "program": "The DFT code, with UPET 0.3.1 and ASE 3.30 for the paths", "known_error": "For doubly charged ions in magnets we have compared only two barriers with measurements, and r²SCAN+U was within the measured range for Co in CoO, and 0.4 eV above it for Ni in NiO, where half of that came from a saddle that ended in a higher electronic state."}, "notes": ["The barrier is the least energy, above the lowest form of one isolated vacancy, at which the hops that were found join into an endless path. The energy to make the vacancy, its binding to other defects, and zero-point motion are left out.", "The supercell has 60 atoms and repeats every 9.8 Å, with the crystal's lattice held. The vacancy is made by removing Sr²⁺, against a uniform background charge, so no polaron goes with it.", "The potential's own figures and the size corrections come from structures that the learned potential PET-OMat relaxed and DFT didn't. The potential was trained on PBE, and has no notion of charge.", "Each energy has its own size correction, for the strain between the defect and its periodic copies, which the potential finds in a cell of 180 atoms. By a sum over point charges, the charge's interaction with its copies makes the barrier too high by about 0.6 eV divided by the static permittivity, which wasn't calculated.", "The search follows a limited number of forms and hops, and can miss a lower path.", "Fixed settings of the search for hops, unless a run says otherwise: BFGS relaxes the defect's forms to 0.015 eV/Å or for 150 steps, whichever comes first. Each hop is first relaxed halfway along, in up to 5 of the roomiest ways past the atoms in between. Only hops that may bear on a barrier, and a few more, get a band, by one of those ways. Another way gets one only if its middle lies below that band's top, so a lower way can be missed. A band starts with 5 to 9 images between its ends, and has springs of 1 eV/Å² and the improved tangent. FIRE moves it to 0.3 eV/Å or for 25 steps, and then, with its top image climbing and looser limits for the others, to 0.04 eV/Å or for 80 steps. A band that passes a resting place is split there. A top image that hasn't settled is then moved on its own, by BFGS. A hop is given up if its ends relax to other places, if over 0.12 eV/Å is left on its top image, or if an atom jumps over 2.2 Å between images. In a larger cell BFGS relaxes each form and saddle to 0.01 eV/Å or for 110 steps, with a saddle kept from moving along its unstable mode, or along its band if none is found. It counts as lost there if its fastest atom's distance to one of its 4 nearest neighbours changes by over 0.3 Å. Any band still running 120 minutes into the search is stopped, and so is any relaxation at 180 minutes.", "Fixed settings of the denser bands in PET-OMat: up to 12 hops that still have no saddle, and may decide the easiest path or the barrier that was asked for, get such bands from two starts, and keep the lower. Those have 7 to 35 images between their ends, whatever number the run has set, and springs of 5 eV/Å². FIRE moves them whole for up to 250 steps, and only then do their top images climb, by BFGS. They are given up 220 minutes into the search, and in this potential the search's other two limits on time are 180 minutes longer than usual.", "Fixed settings of DFT's correction of a hop: it takes up to 10 quasi-Newton steps, which start from the potential's force constants and move no atom over 0.2 Å. They end once the next is predicted to change the energy by under 0.02 eV, or 0.06 after the last that is allowed, and that change is added. A saddle whose first forces reach 0.15 eV/Å (rms) is also tested by a step off it, if any step is left.", "The values leave out spin–orbit coupling.", "The remaining notes are on the crystal's structure and ground state.", "With spin–orbit coupling a gap in r²SCAN is usually too narrow, so it needn't be nearer the real one than the gap without.", "The magnetic orders were compared without spin–orbit coupling, which is strong on Ir, and can change which is lowest.", "r²SCAN can choose the wrong magnetic order, or give one to a crystal that really has none."], "caution": "Some of these results are doubtful; see the notes after them.", "structure": {"cell": {"a": 9.841, "c": 11.389}, "sites": [["Sr", "18f", 0.0409, 0.27, 0.2039], ["Ir", "3a", 0, 0, 0], ["Ir", "3b", 0, 0, 0.5], ["O", "18f", 0.0261, 0.1724, 0.9014], ["O", "18f", 0.0255, 0.1768, 0.4059]], "relaxed_in": "r²SCAN", "starting_structure": "a calculated one from the Alexandria database"}, "values": {"barrier_eV": 1.16, "path_crosses_the_crystal": "along c", "hops_calculated_in_DFT": [{"between": "two Sr sites", "length_Å": 4.1, "direction": "along ⟨1 0 −2⟩", "saddle_above_the_lowest_form_eV": 1.16}, {"between": "two Sr sites", "length_Å": 3.61, "saddle_above_the_lowest_form_eV": 1.32}], "neighbours_of_the_moving_ion": {"at_the_limiting_saddle": "4 O at 2.31 to 2.66 Å, 2 more O at 2.74 to 3.04 Å and 1 Ir at 3.10 Å", "nearest_other_atom_there": "Sr at 3.21 Å", "nearest_O_there_had_they_not_moved": "1.96 to 2.85 Å", "nearest_O_when_it_is_on_its_lattice_site": "6 at 2.45 to 2.57 Å"}, "size_correction_in_the_barrier_eV": -0.03, "by_the_learned_potential_alone": {"barrier_eV": 1.14, "energies_along_the_limiting_hop_without_size_correction_eV": [0.0, 0.42, 1.01, 1.09, 1.17, 1.02, 0.63, 0.24, 0.0], "limiting_hop_bows_by_Å": 0.8}}, "ground_state": {"method": "r²SCAN", "program": "dft", "energy_above_hull_meV_per_atom": 38, "magnetic_order": "ferrimagnetic"}, "notes_on_the_results": {"notes": ["The path that was followed crosses the crystal along c. With other hops, which only the potential followed here and puts no higher than the limiting one, a path crosses the crystal in all three directions.", "The supercell's net moment is 0.0 μB with the vacancy at rest, and 0.0 at the saddle. Each was started from one pattern of spins, and other states of the spins or orbitals, which weren't searched, could shift the barrier.", "On the potential's vacancy and saddle, r²SCAN found forces of 0.34 eV/Å (rms). Relaxing them in r²SCAN moved atoms by up to 0.15 Å. That took 2 steps for the vacancy and 1 step for the saddle.", "Of 7 candidate hops, the potential has a finished band for 6. With no correction for the cell's size, it has the limiting hop's top at 1.17 eV. The lowest hops that this calculation left to the potential are one of 4.30 Å along ⟨1 −2 0⟩, with its top at 1.09 eV; one of 3.65 Å along ⟨−1 1 2⟩, at 1.30 eV; one of 3.64 Å, at 1.55 eV. Those with no finished band include one of 5.27 Å, whose roughly relaxed middle lies at 3.27 eV.", "Joining hops into one network in all three directions takes 1.28 eV without a size correction, by a calculation that rests partly on structures which only the potential relaxed.", "To the potential this lattice is squeezed, with a mean pressure of 2.9 GPa, which can shift its own values. PET-OMat takes no spins as input, and learned mostly from parallel ones.", "In the supercell the potential has 1.17 eV for the saddle that limits its own easiest path, and on the same structures, with no atom moved, a second potential, MACE-MPA-0, has 1.07 eV.", "The remaining notes are on the crystal's structure and ground state.", "The crystal lies 38 meV per atom above another structure of this formula, one built by analogy with a form of Sr₃WO₆, in space group P1.", "Its opposed Ir moments are equal, as in an antiferromagnet, and it counts as ferrimagnetic only because no symmetry relates their sites.", "Without a U, the gap in r²SCAN of a compound with moments on an open d shell can be several times too narrow."]}, "run_times": {"this_property": ["The learned potential PET-OMat, relaxations and nudged elastic bands for a vacancy's hops, then single points of the smaller cell in MACE-MPA-0 (59 atoms, at least 6 paths, minima and saddles relaxed again with 179 atoms): 2.0 min on 16 vCPUs (Intel Xeon).", "The learned potential PET-OMat, finite-difference Hessian to precondition DFT's steps, 3 runs (59 atoms): 23 to 31 s each on 4 vCPUs (Intel Xeon), summing to 80 s.", "r²SCAN single point, 10 runs (59 atoms, 9 k-points, spin-polarised, charged cell): 28 to 37 s each on 16 vCPUs (AMD EPYC), summing to 5.2 min.", "Together these used 2.0 vCPU-hours."]}}